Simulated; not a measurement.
{"fragment": "Ru(CO)4", "formula": "RuC4O4", "covered_by": "CH3CH(CH2)CH3*, 2 in the cell, or 1.9 a nm²", "abbreviations": {"CH3CH(CH2)CH3": "isobutyl, C4H9"}, "face": "RuAl(100)", "about": "Part of a network of reactions for the thermal atomic layer deposition of RuAl on itself. The slab was cut from the crystal at rev-vdW-DF2's lattice (a = 2.993 Å), and is 8.8 Å thick, with its lowest 57% of atoms held and Al outermost. In rev-vdW-DF2 it had the lowest surface energy of 8 endings of 5 low-index faces that aren't polar, each in its smallest cell, at chemical potentials midway between those of the film's equilibria with its two neighbouring solids. In rev-vdW-DF2's tests of this slab with Cl, CO and an adatom, a finer k-mesh than the energies' moved an energy of adsorption by up to 0.02 eV (0.9%), a wider cell (where the site was the same) by 0.02 eV (0.9%), and more held layers by 0.02 eV (1.2%), where the percentages are of those energies' mean size.", "method": "Plane-wave PAW DFT in our DFT code. rev-vdW-DF2 made the structures and vibrations, from starts that learned potentials proposed, and r²SCAN+rVV10, optB88-vdW and RPBE are single points on those structures. optB88-vdW is close kin to rev-vdW-DF2, so their agreement shows little. RPBE has no dispersion, so it binds large fragments too weakly, to the slab and to each other. A star marks what is adsorbed. Energies are electronic, with no zero-point energy unless they say so. PET-MAD ran with D3 dispersion. The slab is Al48Ru36, with its lowest 48 atoms held, in a cell of 1.07 nm² by 27.5 Å, with a dipole correction. Its k-mesh is 2×2 shifted for structures and 3×3 for energies, which are extrapolated from a Gaussian smearing of 0.2 eV. Each energy had a search for lower electronic states. rev-vdW-DF2's also tested for a magnet, and the other methods have spin only where it found one. In a bond or a structure the slab's atoms are marked (s) and the layer's (l), and z is from the slab's highest atom under the layer alone. Atoms count as bonded within 1.22 times the sum of their covalent radii plus 0.1 Å, and hollows of different stacking aren't told apart. Wavenumbers are with the slab held still, so by the reduced mass the stretch of a bond to one of its atoms is too low, by up to about half where that atom is much the lighter. The layer is held still too, so the stretch of a heavy atom's bond to one of its light atoms can be several times too low. The layer's copies are spectators, and whatever the equation names is added to them. Every structure has that same count, which stay whole on the slab but are arranged anew, and its energy is taken against the layer alone, as its own search arranged it, which needn't be the lowest way. What is added can squeeze the spectators into the rest of a small cell, which can cost more than on a wide face at this coverage. Only a metal atom that is added, bare or in a complex, may bond to spectators, and not if one of its ligands is their like. Any other bond to one counts as another species, and so as another step. Whether such a layer would form, or last at a process's temperature, isn't tested here.", "the_layer_alone_in_rev-vdW-DF2": {"copies_by_their_bonds": {"C to 1 Al": 2}}, "known_errors": ["Against 9 binding energies of H, O and small molecules on Ru, Rh and Ir, derived from measurements, the mean absolute error was 0.33 eV (29% of the mean size) in rev-vdW-DF2, 0.49 (43%) in r²SCAN+rVV10, 0.33 (29%) in optB88-vdW and 0.29 (25%) in RPBE. In rev-vdW-DF2, all of them were too strong. RPBE's error is mostly that of NH₃ and two alkanes, which it binds too weakly or not at all. In rev-vdW-DF2, 7 differences between them of over 0.2 eV (0.61 on average) were 25% off, and 100% had the right sign. So rev-vdW-DF2 missed our pass mark (0.2 eV and 25%, with differences under 50% off and 85% right in sign). Trends between faces are barely tested. No measured case had a halogen, a precursor or a large ligand, or was on Mo or a compound.", "In all 26 whole reactions that were checked against tabulated enthalpies (of metal halides, carbonyls and RuO₄), all four methods put the way from the gaseous precursor to the film too far uphill, by a mean 1.6 to 1.9 eV a molecule (47% to 57% of the mean size). Their spread doesn't show this error, and how it's shared among the steps is unknown.", "That check is of clean faces. Among spectators only two values were checked, water's binding among O on Ru and CO's barrier to burning among O on Rh (with 0.44 of a layer, against the measured 0.5), and the mean absolute error was 0.18 eV (20% of the mean size) in rev-vdW-DF2, 0.33 (37%) in r²SCAN+rVV10, 0.18 (21%) in optB88-vdW and 0.27 (30%) in RPBE. These are too few for a pass.", "A lower arrangement may exist. A fragment that is no step's reactant has seldom had such a start.", "Of 161 random states and tops on covered faces, a search twice as long from another seed found one lower by over 0.1 eV for 29 (18%), by 1.12 eV at most, and only a higher one for 25. It found one for 1 of the 2 that had none.", "In 14 random cases with no spin in the narrower cells, VASP's r²SCAN+rVV10 gave the saddles' heights over their two ends within 0.008 eV of this program's on average (1.0% of their mean size), and 0.04 eV at worst."], "search": "The learned potential PET-MAD relaxed 56 starts, and then 32 changes to the lowest. The starts brought the free molecule down onto the layer or into a hole in it, or took its poses from the clean face, so a lower form may lie behind a barrier. Some were set aside, as it broke up (9 starts). Another learned potential relaxed the lowest again. DFT relaxed 5 of the proposed structures.", "reaction": "Ru(CO)4(g) → Ru(CO)4*", "its_energy_eV": {"covered": {"rev-vdW-DF2": -2.98, "r²SCAN+rVV10": -3.26, "optB88-vdW": -2.98, "RPBE": -1.13, "range": "2.13 eV, 82% of their mean size (0.28 eV without RPBE)", "signs": "agree"}, "clean": {"rev-vdW-DF2": -3.08, "r²SCAN+rVV10": -3.14, "optB88-vdW": -3.11, "RPBE": -1.97}}, "rise_from_the_clean_face_eV": {"rev-vdW-DF2": 0.1, "r²SCAN+rVV10": -0.12, "optB88-vdW": 0.12, "RPBE": 0.84, "range": "0.96 eV, 325% of their mean size (0.24 eV without RPBE)", "signs": "differ"}, "entrance": "PET-MAD pressed the molecule through the layer onto the slab and lifted it off in several ways, and DFT relaxed only the highest point of the lowest one or two, with the height of its centre held and springs that keep its bonds from stretching far, which can raise it. A point whose layer then moved by over 0.8 Å is passed over, so the easiest way in may be lower. It lay 5.7 Å from the slab, and at -0.22 eV against the free molecule in rev-vdW-DF2. So no clear barrier over the gas was seen, but the potential may hide one further in. The layer moved by up to 0.4 Å in that relaxation, so a point further in may lie higher.", "in_rev-vdW-DF2": {"bonded": "Ru to 3 Al; C to 3 Al and 1 Ru; O to 1 Al", "bonded_on_the_clean_face": "Ru to 4 Al; C to 1 Al (×2)", "bonds_to_the_slab_Å": {"Ru1–Al(s)": [2.58, 2.6, 3.08], "C4–Ru(s)": [2.02], "C4–Al(s)": [2.15, 2.35, 2.45], "O5–Al(s)": [1.91]}, "own_bonds_Å": {"Ru1–C2": 1.92, "C2–O3": 1.16, "Ru1–C4": 2.29, "C4–O5": 1.32, "Ru1–C6": 1.91, "C6–O7": 1.16, "Ru1–C8": 1.93, "C8–O9": 1.16}, "bader_charge_e": -2.3, "bader_charges_e": {"Ru1": -0.06, "C2": 0.88, "O3": -1.11, "C4": -0.15, "O5": -1.27, "C6": 0.89, "O7": -1.12, "C8": 0.76, "O9": -1.13}, "work_function_eV": {"the_layer_alone": 3.64, "with_it": 4.42}, "to_the_nearest_spectators_Å": ["O7–H(l) 2.52", "O5–C(l) 3.16"], "structure_Å": "Ru1 0.00 0.00 1.56; C2 -0.63 -1.54 2.51; O3 -0.87 -2.46 3.17; C4 1.60 -1.34 0.61; O5 2.12 -2.28 1.38; C6 1.45 0.42 2.71; O7 2.30 0.53 3.50; C8 -1.27 1.24 2.33; O9 -1.97 1.92 2.95; Al(s) -2.48 -0.03 -0.27; Al(s) -0.30 -1.78 -0.29; Al(s) 1.66 0.98 -0.18; Ru(s) 1.98 -1.25 -1.37; Al(s) 2.52 -3.37 -0.13; H(l) 2.67 2.80 2.48; C(l) 4.61 -3.22 3.08"}, "doubts": ["Some of these results are doubtful; see the notes after them."], "notes_on_the_results": {"doubts": ["In rev-vdW-DF2 1 of 5 starts of Ru(CO)4* didn't stay as they were. The lowest of those became Ru(CO)3* + CO*, 0.05 eV above the given state, which may be short-lived.", "On PET-MAD 9 of 56 starts of Ru(CO)4* broke up, so it may split where it reaches the slab, as most of those starts put it in a ready hole in the layer. Its state is only the lowest that stayed whole.", "On PET-MAD 12 of 112 starts of Ru(CO)4* on the clean face broke up, so it may split as it lands. Its state is only the lowest that stayed whole."]}, "run_times": ["a search for a fragment's layers with the learned potential PET-MAD (201 atoms): 7,344 s on 16 vCPUs (AMD EPYC).", "anneals by molecular dynamics, and relaxations with a learned potential, and not DFT (110 atoms): 83 s on one shared H100.", "relaxations with a learned potential, and not DFT, 2 runs (110 to 119 atoms): 2 to 3 s each on one shared H100.", "rev-vdW-DF2 relaxation of a slab in our DFT code, 10 runs (110 to 119 atoms): 110 to 291 s each on 16 vCPUs (AMD EPYC, Intel Xeon).", "rev-vdW-DF2 single point on a slab in our DFT code, with a search for lower electronic states, 7 runs (110 to 119 atoms): 25 to 413 s each on 16 vCPUs (AMD EPYC, Intel Xeon).", "a search for a fragment's poses with the learned potential PET-MAD (93 atoms): 1,359 s on 16 vCPUs (AMD EPYC).", "a search for a fragment's poses among spectators with the learned potential PET-MAD (119 atoms): 1,001 s on 16 vCPUs (AMD EPYC).", "r²SCAN+rVV10 single point on a slab in our DFT code, with a search for lower electronic states, 4 runs (110 to 119 atoms): 144 to 688 s each on 16 vCPUs (AMD EPYC, Intel Xeon).", "optB88-vdW single point on a slab in our DFT code, with a search for lower electronic states, 4 runs (110 to 119 atoms): 49 to 123 s each on 16 vCPUs (AMD EPYC, Intel Xeon).", "RPBE single point on a slab in our DFT code, with a search for lower electronic states, 4 runs (110 to 119 atoms): 44 to 95 s each on 16 vCPUs (AMD EPYC, Intel Xeon).", "rev-vdW-DF2 force constants of an adsorbate by finite differences in our DFT code, 2 runs (119 atoms): 764 to 833 s each on 16 vCPUs (Intel Xeon).", "rev-vdW-DF2 relaxation with a molecule's height held in our DFT code, with the learned potential PET-MAD choosing the steps, 2 runs (119 atoms): 208 to 364 s each on 16 vCPUs (AMD EPYC)."]}